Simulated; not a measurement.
{"formula": "Ca2LaIr", "space_group": "Cmcm", "property": "electric field gradients and quadrupole couplings", "method": {"name": "r²SCAN+rVV10", "program": "dft", "known_error": "These runs use's own PAW data, which differ from the ground state's."}, "notes": ["The gradients are for atoms at rest. Vzz is the tensor's principal value of largest size. A coupling is the size of eQVzz/h, for the isotope's tabulated quadrupole moment Q (Stone, IAEA, INDC(NDS)-0833, 2021).", "Spin–orbit coupling is left out, which can move the gradients at and beside Ir. In our tests it moved some heavy elements' by next to nothing, and Bi's in Bi₂Se₃ by over half."], "caution": "Some of these results are doubtful; see the notes after them.", "structure": {"cell": {"a": 3.999, "b": 13.057, "c": 9.512}, "sites": [["Ca", "8f", 0, 0.1533, 0.0712], ["La", "4c", 0, 0.4142, 0.25], ["Ir", "4c", 0, 0.7724, 0.25]], "relaxed_in": "r²SCAN+rVV10", "starting_structure": "a calculated one from the Open Quantum Materials Database"}, "values": {"sites": {"Ca": {"Vzz_1e21_V_per_m2": 0.8, "asymmetry": 0.54, "isotope": "43Ca", "quadrupole_coupling_size_MHz": 0.786, "highest_NQR_line_MHz": 0.163}, "La": {"Vzz_1e21_V_per_m2": 0.73, "asymmetry": 0.43, "isotope": "139La", "quadrupole_coupling_size_MHz": 3.65, "highest_NQR_line_MHz": 0.767}, "Ir": {"Vzz_1e21_V_per_m2": -27.1, "asymmetry": 0.47, "Vzz_axis": "along c", "isotope": "191Ir", "quadrupole_coupling_size_MHz": 536, "highest_NQR_line_MHz": 278}}}, "ground_state": {"method": "r²SCAN+rVV10", "program": "dft", "energy_above_hull_meV_per_atom": 7, "magnetic_order": null}, "notes_on_the_results": {"notes": ["By Löwdin's projections in the DFT code, Ir's d orbitals hold 8.22 electrons, and dxy + dx²−y² − (dxz + dyz)/2 − dz² is −0.06, with z along the axis of Vzz. These counts move charge from anions to cations, so they compare only between sites with like neighbours, and to about 0.03 electron. A positive imbalance makes Vzz more positive, but uneven p orbitals, which aren't counted, often outweigh it.", "The gradient at Ir is less sure than the known error says.", "At Ca and La, a coarser mesh of k-points may change the gradient by up to a quarter, or by 0.04 × 10²¹ V/m² where it is small."]}, "run_times": {"this_property": ["r²SCAN+rVV10 single point with electric field gradients (8 atoms, 1,800 k-points): 88 s on 4 vCPUs (Intel Xeon).", "r²SCAN+rVV10 single point with electric field gradients on a coarser k-mesh as a check (8 atoms, 800 k-points): 53 s on 4 vCPUs (Intel Xeon).", "r²SCAN+rVV10 single point (8 atoms, 432 k-points): 15 s on 16 vCPUs (AMD EPYC).", "Together these used 13 vCPU-minutes."]}}